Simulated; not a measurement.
{"formula": "MgGa2TeO6", "space_group": "C2/c", "property": "Seebeck coefficient against doping and temperature", "of": {"carriers": "holes"}, "method": {"name": "Boltzmann equation at a constant relaxation time, on HSE06's bands with spin–orbit coupling, as our own script fitted them to its levels and r²SCAN's", "program": "The DFT code and BoltzTraP2 26.3.1", "known_error": "In our only tests with gaps over 1 eV in r²SCAN, on three oxides and TiCoSb, whose gaps reach 2.2 eV, it fell short of all 14 measured coefficients, typically by a third."}, "notes": ["BoltzTraP2 interpolated the bands from 254 k-points that symmetry leaves distinct, and misses further points near the edges by about 2 meV.", "Each mass is that of one parabolic band with as many holes and the same conductivity or Seebeck coefficient.", "The values without an axis are for grains of all orientations side by side. In so low a symmetry the axes are the conductivity's principal ones, which are found anew at each doping and temperature.", "While one sign of carrier conducts, the coefficient depends on how the relaxation time changes with energy, and not on its length. The second set of values has scattering in proportion to the density of states, which in doped crystals missed measurements by more, nearly always falling short, and sometimes had the wrong sign.", "Doping only moves the Fermi level in the static crystal's bands, which is crude at 10²¹ per cm³. Phonon drag and polarons are left out, and whether the crystal can be so doped or so heated isn't calculated.", "The remaining notes are on the crystal's structure and ground state.", "The gap in r²SCAN is typically 20 to 30% too narrow, by our tests."], "caution": "Some of these results are doubtful; see the notes after them.", "structure": {"cell": {"a": 10.369, "b": 8.609, "c": 5.509, "beta": 103.03}, "sites": [["Mg", "4e", 0, 0.0926, 0.25], ["Ga", "8f", 0.2126, 0.4009, 0.2628], ["Te", "4e", 0, 0.7174, 0.25], ["O", "8f", 0.0994, 0.1075, 0.6406], ["O", "8f", 0.1173, 0.2358, 0.1021], ["O", "8f", 0.1658, 0.4303, 0.559]], "relaxed_in": "r²SCAN", "starting_structure": "a calculated one from the Alexandria database"}, "values": {"net_doping_per_cm3": [1e+18, 1e+19, 1e+20, 1e+21], "seebeck_coefficient_microvolt_per_K": {"300 K": [755, 556, 359, 168], "600 K": [809, 610, 412, 213], "900 K": [829, 631, 432, 231]}, "seebeck_coefficient_with_scattering_by_density_of_states_microvolt_per_K": {"300 K": [714, 516, 321, 147], "600 K": [802, 603, 406, 213], "900 K": [846, 647, 449, 253]}, "seebeck_coefficient_by_axis_microvolt_per_K": {"best conducting": {"300 K": [758, 560, 362, 170], "600 K": [811, 612, 414, 214], "900 K": [831, 632, 434, 233]}, "second": {"300 K": [762, 564, 367, 175], "600 K": [813, 614, 416, 216], "900 K": [828, 630, 431, 230]}, "third": {"300 K": [736, 538, 340, 151], "600 K": [797, 599, 400, 203], "900 K": [825, 626, 428, 229]}}, "conductivity_over_relaxation_time_1e18_per_ohm_m_s": {"300 K": [0.0071, 0.071, 0.7, 6.6], "600 K": [0.0056, 0.056, 0.56, 5.3], "900 K": [0.0047, 0.047, 0.47, 4.5]}, "conductivity_over_relaxation_time_by_axis_1e18_per_ohm_m_s": {"best conducting": {"300 K": [0.011, 0.11, 1.1, 10], "600 K": [0.0087, 0.087, 0.87, 8.3], "900 K": [0.0073, 0.073, 0.73, 7.0]}, "second": {"300 K": [0.0062, 0.062, 0.61, 5.9], "600 K": [0.0052, 0.052, 0.51, 4.9], "900 K": [0.0043, 0.043, 0.43, 4.2]}, "third": {"300 K": [0.0044, 0.044, 0.43, 3.7], "600 K": [0.003, 0.03, 0.3, 2.8], "900 K": [0.0024, 0.024, 0.24, 2.3]}}, "fermi_level_below_the_valence_band_top_eV": {"300 K": [-0.17, -0.11, -0.05, 0.02], "600 K": [-0.39, -0.27, -0.15, -0.02], "900 K": [-0.62, -0.44, -0.26, -0.07]}, "conductivity_mass_in_electron_masses": {"300 K": [4.0, 4.0, 4.0, 4.3], "600 K": [5.0, 5.0, 5.0, 5.3], "900 K": [6.0, 6.0, 6.0, 6.3]}, "seebeck_mass_in_electron_masses": {"300 K": [7.6, 7.6, 7.5, 7.2], "600 K": [5.8, 5.7, 5.7, 5.4], "900 K": [4.5, 4.5, 4.5, 4.2]}, "highest_power_factor_over_relaxation_time_1e10_W_per_m_K2_s": {"300 K": 18, "600 K": 24, "900 K": 24}, "doping_at_that_power_factor_per_cm3": {"300 K": 9e+20, "600 K": 1e+21, "900 K": 1e+21}, "seebeck_coefficient_at_that_power_factor_microvolt_per_K": {"300 K": 174, "600 K": 213, "900 K": 231}, "gap_of_these_bands_eV": 4.23}, "ground_state": {"method": "r²SCAN", "program": "dft", "energy_above_hull_meV_per_atom": 57, "magnetic_order": "none"}, "notes_on_the_results": {"notes": ["The bands are r²SCAN's, corrected by a fit to HSE06's own levels at 38 k-points. Near the edges the fit misses a point that is left out of it by about 4 meV, on average.", "The bands have a gap of 4.23 eV, against a gap of 3.41 eV in r²SCAN with spin–orbit coupling.", "Within 0.3 eV of their top, the valence bands have maxima at a point near k = (0.22, 0.75, −0.17) (2 valleys) and at the zone-boundary point k = (0, 0, 0.5) (one valley, 0.08 eV lower). Here k is in the reciprocal axes of the conventional cell. Valleys with a barrier of under 15 meV between them count as one.", "The highest power factor is sought among the dopings of 10¹⁷ to 10²¹ per cm³ that give the coefficient the carriers' own sign, and leave the Fermi level within 0.5 eV of the gap. At 600 and 900 K it is still rising at one of those limits."]}, "run_times": {"this_property": ["r²SCAN+SOC single point with band energies, 6 runs (20 atoms, 48 k-points): from 19 s (bands at 55 k-points) to 99 s (bands at 74 k-points) on 16 vCPUs, summing to 4.6 min.", "Gaussian-process model of a hybrid's correction to the bands, 3 runs: 1 to 2 s each on 4 vCPUs (AMD EPYC), summing to 4 s.", "HSE06+SOC single point with band energies, 3 runs (20 atoms, 18 k-points, light settings): from 75 s (bands at 12 k-points) to 3.9 min (bands at 9 k-points) on 16 vCPUs, summing to 8.9 min.", "BoltzTraP2, band interpolation and Boltzmann transport (20 atoms, 5 bands, 254 irreducible k-points): 6 s on 4 vCPUs (AMD EPYC).", "BoltzTraP2, band interpolation and search for valleys (20 atoms, 5 bands, 254 irreducible k-points): 3 s on 4 vCPUs (AMD EPYC).", "Together these used 3.6 vCPU-hours."]}}